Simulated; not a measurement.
{"subject": "GaAlAs₂ with O on 3.12% of the As sites (6.8×10²⁰ cm⁻³)", "series": ["Dopants on 3.12% of the As sites of GaAlAs₂ (6.8×10²⁰ cm⁻³)", "O on As in GaAlAs₂"], "host": {"name": "GaAlAs₂", "space_group": "P-4m2", "conventional_vectors_ang": {"a": [0.0, -4.014, 0.0], "b": [4.014, 0.0, 0.0], "c": [0.0, 0.0, 5.669]}, "about": "Its lattice was relaxed beforehand in our DFT code, with r²SCAN. It's an ordered model of an alloy whose real crystals are usually disordered.", "conduction_edge_at": "R", "valence_edge_at": "Γ"}, "cell": {"about": "One neutral dopant in a periodic cell with the undoped lattice, so the dopants form an ordered array, all of them substitutional, with no pairs, clusters or compensating defects. It doesn't show whether so much can be dissolved, or how much of it would be active in a real sample. In particular, one neutral dopant can't form a negative DX centre by taking another's electron.", "formula": "Ga16Al16As31O", "nearest_dopants_apart_ang": 11.4, "vectors_ang": [[8.028, 8.028, 0.0], [-8.028, 8.028, 0.0], [0.0, 8.028, 11.338]]}, "structure": {"method": "r²SCAN in VASP 6.6.1 (our patched build), on a k-mesh of 3×3×3, through Γ, with our own optimiser. PBEsol first relaxed 6 starts with no symmetry in a cell of 64 atoms: the dopant on its site, with its neighbours moved out or in, with a bond broken in either of two ways, and shaken. r²SCAN then relaxed the lowest few there, each with the symmetry that it nearly had, and the best once more with no symmetry and a bond stretched. A form with less symmetry is taken only if it's lower by about 0.03 eV. In r²SCAN, a dopant whose valence differs from the replaced atom's began with a moment, and unless one is given lost it, or was lower without it. A hybrid's own relaxation, which wasn't run, might trap a carrier that this leaves free.", "site": "As site, beside 2 Al and 2 Ga", "point_group": "m", "keeps_the_site's_symmetry": false, "dopant's_move_ang": 0.81, "bonds_ang": ["Al 1.747", "Al 1.747", "Ga 3.043", "Ga 3.198"], "moment_bohr_magnetons": 0.97, "the_replaced_atom's_bonds_ang": ["Al 2.454", "Al 2.454", "Ga 2.460", "Ga 2.460"], "atoms_near_the_dopant_ang": ["O 0.000 0.000 0.000", "Al 1.636 0.103 0.606", "Al -1.636 0.103 0.606", "Ga 0.000 2.078 -2.223", "Ga 0.000 -2.113 -2.401", "As 1.993 -1.872 2.032", "As -1.993 -1.872 2.032", "As -1.973 2.121 2.002", "As 1.973 2.121 2.002", "As 3.826 0.136 -0.742", "As -3.826 0.136 -0.742", "Ga 0.000 -1.906 3.465", "As 0.000 -3.887 -0.765", "Ga 0.000 2.165 3.457"], "other_forms": [{"energy_over_it_eV": 0.03, "site": "As site, beside 2 Al and 2 Ga", "point_group": "mm2", "keeps_the_site's_symmetry": true, "dopant's_move_ang": 0.79, "bonds_ang": ["Al 1.750", "Al 1.750", "Ga 3.067", "Ga 3.067"], "moment_bohr_magnetons": 0.93}], "notes": ["Another site or form lies close, and the other methods might prefer it."]}, "lattice_strain": {"method": "r²SCAN in VASP 6.6.1 (our patched build): the doped cell's stress, less the undoped cell's and corrected for the plane waves' cutoff and the forces left on its atoms, over the host's stiffness. This is the strain that would free the cell, to first order, averaged over the dopant's orientations. It includes the free carriers' own effect. The bands below are at the undoped lattice, and the gap's further change is the undoped host's under this strain, in r²SCAN.", "known_error": "Against measured lattices, for 17 dopants in Si, Ge, diamond, GaAs, GaSb and two oxides, the median error in the strain over the dopants' density was 0.25 Å³, or 9%, with every sign right, which passed our check. In those oxides, Nb's in SrTiO₃ was 1% too large, and Sn's in In₂O₃ 37% too small. It has no layered host.", "mean_linear_strain_percent": -0.202, "by_axis_percent": {"across c": -0.439, "along c": 0.27}, "linear_strain_over_the_dopants'_density_ang3": -2.96, "gap's_further_change_eV": 0.006}, "bands": {"method": "Each method is a self-consistent run in VASP 6.6.1 (our patched build) on the structure above, with a Gaussian smearing of 0.08 eV and no spin–orbit coupling. Our own script unfolds its orbitals by projecting them on the host's Bloch states. A doped cell's band edge is where most of the weight of the host's edge state has gone, so the dopant's own states may lie in the gap beyond it. Where the dopant splits degenerate states, an edge or valley is the mean of those that fold onto one k-point of the cell. Changes are from the same cell with no dopant, and an edge's own shift is against the mean potential at the cores of the host's atoms beyond the dopant's neighbours. A share on an atom is that of the weight within all the atoms' spheres. Carriers count as free where over half of their orbital (or 35%, if that gives a whole number of them) lies on the host's few states nearest the edge, or nearly all on its nearest dozen, and the edge itself holds some. Two filled orbitals that share one such state evenly count as one. The plane waves reach 430 eV, with the PAW files Al_GW, As_GW, Ga_d_GW and O_GW. Levels are from the doped cell's valence edge, and their ranges are over the k-points that were run. The dopant's own are the states with over a quarter of their weight on it, within the energies that were looked at. For these levels, an edge that isn't well defined is taken as the undoped cell's, aligned by the potential at the cores, or, in a cell with no free carriers or partly filled band, as its lowest empty level, if that is higher.", "known_error": "Which of a dopant's carriers are bound, and its own levels, weren't checked against measurements, and one dopant in a cell can't be a mixture of charge states. Mo on 6.25% of In₂O₃'s In sites has no free electrons here in HSE06, though measured Mo-doped films have 2 to 5×10²⁰ cm⁻³. In our tests on F in ZnO and Al in Si, a cutoff of 620 eV with finer grids moved the meta-GGAs' change of gap, Fermi level and mass by at most 1%. For Al in 54 atoms of Si, a finer k-mesh moved HSE06's by 3%, 1% and under 1%. The array's shape matters. For 147 dopants in two shapes of cell, scaled to one concentration, r²SCAN's change of gap differed by a median of 0.012 eV (28% of it), and for one in ten by over 0.04 eV, or more than its own size. ", "r²SCAN, a meta-GGA": {"k_mesh": "3×3×3, through Γ", "spin": "It was started with a moment, and the array's moments are all parallel. An edge's level is the two spins' mean.", "outcome": "It gives no free carriers.", "moment_bohr_magnetons": {"cell": 0.97, "in_the_dopant's_sphere": 0.05, "in_its_neighbours'": 0.25}, "undoped_gap_eV": 1.448, "conduction_edge": {"note": "It isn't well defined, since the dopant spreads its weight over levels that lie well apart.", "split_in_the_majority_spin_between": [{"shift_eV": -0.997, "weight_percent": 11}, {"shift_eV": -0.037, "weight_percent": 38}, {"shift_eV": 0.066, "weight_percent": 24}, {"shift_eV": 0.19, "weight_percent": 7}, {"shift_eV": 0.234, "weight_percent": 9}]}, "valence_edge": {"shift_eV": -0.077, "weight_kept_percent": 89, "on_the_dopant_percent": 1.0, "minority_spin_over_majority_eV": 0.014}, "gap_between_the_cell's_filled_and_empty_bands_at_the_k_points_run_eV": 0.092, "next_valleys": [{"band": "conduction", "at": "Γ", "from_the_edge_when_undoped_eV": 0.074, "change_eV": null}, {"band": "conduction", "at": "0.94 of the way from Γ to M", "from_the_edge_when_undoped_eV": 0.304, "change_eV": null}], "impurity_bands_in_the_gap": [{"spin": "majority", "mean_eV": 0.84, "range_eV": [0.53, 0.91], "filled_percent": 98, "on_the_dopant_percent": 8, "on_its_neighbours_percent": 41, "can_hold_electrons": 1}], "energies_looked_at_eV": [-1.1, 4.4]}, "TASK, a meta-GGA made for band gaps": {"k_mesh": "3×3×3, through Γ", "spin": "It was started with a moment, and the array's moments are all parallel. An edge's level is the two spins' mean.", "outcome": "It gives no free carriers.", "moment_bohr_magnetons": {"cell": 1.0, "in_the_dopant's_sphere": 0.04, "in_its_neighbours'": 0.32}, "undoped_gap_eV": 1.996, "gap_change_eV": 0.068, "conduction_edge": {"shift_eV": -0.008, "weight_kept_percent": 74, "on_the_dopant_percent": 0.5, "split_in_the_majority_spin_between": [{"shift_eV": -1.315, "weight_percent": 9}, {"shift_eV": -0.133, "weight_percent": 27}, {"shift_eV": 0.098, "weight_percent": 28}, {"shift_eV": 0.152, "weight_percent": 18}], "minority_spin_over_majority_eV": -0.067}, "valence_edge": {"shift_eV": -0.076, "weight_kept_percent": 89, "on_the_dopant_percent": 0.8, "minority_spin_over_majority_eV": 0.02}, "gap_between_the_cell's_filled_and_empty_bands_at_the_k_points_run_eV": 0.669, "next_valleys": [{"band": "conduction", "at": "Γ", "from_the_edge_when_undoped_eV": 0.16, "change_eV": -0.096}, {"band": "conduction", "at": "0.94 of the way from Γ to M", "from_the_edge_when_undoped_eV": 0.352, "change_eV": 0.025}], "conduction_band_at_the_level_that_one_electron_for_each_dopant_would_reach": {"slope_over_the_undoped_band's": 0.93, "at_each_pair_of_k_points": [0.92, 0.9, 0.96], "with_only_the_seven_nearest_put_down_to_the_array": 0.92, "with_the_array's_own_slowing": 0.9, "weight_kept_percent": 73, "on_the_dopant_percent": 0.8, "mostly_in_its_shell": "p", "on_the_replaced_atom_when_undoped_percent": 1.2}, "impurity_bands_in_the_gap": [{"spin": "majority", "mean_eV": 0.97, "range_eV": [0.76, 1.03], "filled_percent": 100, "on_the_dopant_percent": 8, "on_its_neighbours_percent": 43, "can_hold_electrons": 1}], "energies_looked_at_eV": [-1.1, 5.1], "notes": ["The cell's own gap is narrower than that between these edges, since other states lie between them."]}, "LAK, a meta-GGA made for gaps and bonding": {"k_mesh": "3×3×3, through Γ", "spin": "It was started with a moment, and the array's moments are all parallel. An edge's level is the two spins' mean.", "outcome": "It gives no free carriers.", "moment_bohr_magnetons": {"cell": 1.0, "in_the_dopant's_sphere": 0.06, "in_its_neighbours'": 0.26}, "undoped_gap_eV": 1.811, "conduction_edge": {"note": "It isn't well defined, since the dopant spreads its weight over levels that lie well apart.", "split_in_the_majority_spin_between": [{"shift_eV": -1.216, "weight_percent": 9}, {"shift_eV": -0.129, "weight_percent": 24}, {"shift_eV": 0.101, "weight_percent": 49}]}, "valence_edge": {"shift_eV": -0.071, "weight_kept_percent": 89, "on_the_dopant_percent": 1.0, "minority_spin_over_majority_eV": 0.016}, "gap_between_the_cell's_filled_and_empty_bands_at_the_k_points_run_eV": 0.333, "next_valleys": [{"band": "conduction", "at": "Γ", "from_the_edge_when_undoped_eV": 0.143, "change_eV": null}, {"band": "conduction", "at": "0.94 of the way from Γ to M", "from_the_edge_when_undoped_eV": 0.248, "change_eV": null}], "impurity_bands_in_the_gap": [{"spin": "majority", "mean_eV": 0.92, "range_eV": [0.67, 0.98], "filled_percent": 100, "on_the_dopant_percent": 8, "on_its_neighbours_percent": 43, "can_hold_electrons": 1}, {"spin": "minority", "mean_eV": 1.71, "range_eV": [1.31, 1.83], "filled_percent": 0, "on_the_dopant_percent": 7, "on_its_neighbours_percent": 42, "can_hold_electrons": 1}], "energies_looked_at_eV": [-1.2, 4.6]}, "no_result": {"HSE06": "It wasn't run in this cell."}, "agreement": "The methods agree on the number of free carriers."}, "run_times": ["PBEsol relaxation of a doped cell in VASP, 6 runs (64 atoms): 339 to 1,284 s each on 8 vCPUs (AMD EPYC, Intel Xeon).", "r²SCAN relaxation of a doped cell in VASP, 3 runs (64 atoms): 7,628 to 9,274 s each on 32 vCPUs (AMD EPYC, Intel Xeon).", "r²SCAN bands of the doped cell in VASP (64 atoms): 1,684 s on 32 vCPUs (AMD EPYC).", "r²SCAN bands of the undoped cell in VASP (64 atoms): 789 s on 32 vCPUs (AMD EPYC).", "TASK bands of the doped cell in VASP (64 atoms): 2,372 s on 32 vCPUs (AMD EPYC).", "TASK bands of the undoped cell in VASP (64 atoms): 710 s on 32 vCPUs (AMD EPYC).", "LAK bands of the doped cell in VASP (64 atoms): 2,618 s on 32 vCPUs (AMD EPYC).", "LAK bands of the undoped cell in VASP (64 atoms): 857 s on 32 vCPUs (AMD EPYC).", "r²SCAN stress of the doped cell in VASP (64 atoms): 2,550 s on 32 vCPUs (Intel Xeon).", "r²SCAN stress of the undoped cell in VASP (64 atoms): 823 s on 32 vCPUs (Intel Xeon)."]}